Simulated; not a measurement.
{"formula": "Ti5MoPd4", "space_group": "P4/mmm", "property": "electric field gradients and quadrupole couplings", "method": {"name": "r²SCAN", "program": "our DFT code", "known_error": "In our tests on 74 crystals, none a known magnet or with a U, 83 quadrupole couplings lay typically 10% from the measured ones, but small ones can be far off, and in four salts with nearly degenerate d orbitals Fe's Mössbauer splittings were mostly 1.6 to 3 times too large."}, "notes": ["The gradients are for atoms at rest. Vzz is the tensor's principal value of largest size. A coupling is the size of eQVzz/h, for the isotope's tabulated quadrupole moment Q (Stone, IAEA, INDC(NDS)-0833, 2021). A site's number counts its element's sites in the structure's order.", "The gradients are those of the magnetic state, whose order, uneven filling of the orbitals or slight distortion can give a site a gradient or an asymmetry that the structure's symmetry forbids. Where it makes a site's atoms differ, the largest is given. An NQR line leaves out the hyperfine field of that order, which would split it.", "The remaining notes are on the crystal's structure and ground state.", "r²SCAN can give a metal moments that are too large, or that the real one lacks, and can choose the wrong order."], "caution": "Some of these results are doubtful; see the notes after them.", "structure": {"cell": {"a": 3.257, "c": 14.785}, "sites": [["Ti", "1a", 0, 0, 0], ["Ti", "2g", 0, 0, 0.1973], ["Ti", "2g", 0, 0, 0.4028], ["Mo", "1d", 0.5, 0.5, 0.5], ["Pd", "2h", 0.5, 0.5, 0.0981], ["Pd", "2h", 0.5, 0.5, 0.293]], "relaxed_in": "r²SCAN", "starting_structure": "a calculated one from the Alexandria database"}, "values": {"sites": {"Ti1": {"Vzz_1e21_V_per_m2": -0.43, "asymmetry": 0.55, "Vzz_axis": "along c (towards a neighbouring Ti)", "isotope": "49Ti", "quadrupole_coupling_size_MHz": 2.57, "highest_NQR_line_MHz": 0.533}, "Ti2": {"Vzz_1e21_V_per_m2": 0.29, "asymmetry": 0.09, "Vzz_axis": "at right angles to c", "isotope": "49Ti", "quadrupole_coupling_size_MHz": 1.72, "highest_NQR_line_MHz": 0.369}, "Ti3": {"Vzz_1e21_V_per_m2": 0.83, "asymmetry": 0.0, "Vzz_axis": "along c (towards a neighbouring Ti)", "isotope": "49Ti", "quadrupole_coupling_size_MHz": 4.94, "highest_NQR_line_MHz": 1.06}, "Mo": {"Vzz_1e21_V_per_m2": 7.76, "asymmetry": 0.07, "isotope": "95Mo", "quadrupole_coupling_size_MHz": 4.13, "highest_NQR_line_MHz": 1.24}, "Pd1": {"Vzz_1e21_V_per_m2": -4.64, "asymmetry": 0.13, "isotope": "105Pd", "quadrupole_coupling_size_MHz": 74.0, "highest_NQR_line_MHz": 22.1}, "Pd2": {"Vzz_1e21_V_per_m2": -6.31, "asymmetry": 0.04, "isotope": "105Pd", "quadrupole_coupling_size_MHz": 101, "highest_NQR_line_MHz": 30.2}}}, "ground_state": {"method": "r²SCAN", "program": "our DFT code", "energy_above_hull_meV_per_atom": 54, "magnetic_order": "antiferromagnetic"}, "notes_on_the_results": {"notes": ["At Ti1, a coarser mesh of k-points changes the gradient by 8%.", "At Ti2, a coarser mesh of k-points changes the gradient by 13%.", "The gradient at Pd1 and Pd2 is what is left of large parts that cancel. In our repeats of gradients over 0.3 × 10²¹ V/m² that passed our other checks, our DFT code's and VASP's sizes differed by over a quarter at 3 of 36 sites of Pd and 12 of 55 of Pt.", "At Mo, Pd1 and Pd2, a coarser mesh of k-points may change the gradient by up to a quarter, or by 0.04 × 10²¹ V/m² where it is small.", "The remaining notes are on the crystal's structure and ground state.", "In its magnetic order, a distortion strains the crystal by up to 0.4%, which is averaged out in the structure that is given."]}, "run_times": {"this_property": ["Our DFT code, r²SCAN single point with electric field gradients, 2 runs (20 atoms, spin-polarised): 54 s (312 k-points) and 85 s (588 k-points) on 16 vCPUs (AMD EPYC)."]}}